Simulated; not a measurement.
{"series": "Co(acac)* + H* → Co* + Hacac* (Hacac is acetylacetone (enol), C5H8O2) (acac is acetylacetonate, C5H7O2), on the clean faces of conductors", "what_changes": "the face", "about": "These values are gathered from the members' own records, and the series may have further members that aren't given here. A pair of members is compared in the methods that have both. The methods disagree on it if two put it in opposite orders, each by more than any stated margin, and it's otherwise too close to tell if one is within that margin. Signs are counted likewise. A percentage is null where the mean size is within the margin. Agreement between methods doesn't show that they're right.", "quantities": [{"quantity": "the reaction's energy, in eV", "methods_and_checks": ["Plane-wave PAW DFT. rev-vdW-DF2 made the structures and vibrations, from starts that learned potentials proposed, and r²SCAN+rVV10, optB88-vdW and RPBE are single points on those structures. optB88-vdW is close kin to rev-vdW-DF2, so their agreement shows little, and RPBE has no dispersion, so it binds large fragments too weakly. A star marks what is adsorbed. Each fragment is alone in its cell on a clean face, where a film that grows is crowded and rough. Energies are electronic, with no zero-point energy unless they say so. Against 9 binding energies of H, O and small molecules on Ru, Rh and Ir, derived from measurements, the mean absolute error was 0.33 eV (29% of the mean size) in rev-vdW-DF2, 0.49 (43%) in r²SCAN+rVV10, 0.33 (29%) in optB88-vdW and 0.29 (25%) in RPBE. In rev-vdW-DF2, all of them were too strong. RPBE's error is mostly that of NH₃ and two alkanes, which it binds too weakly or not at all. In rev-vdW-DF2, 7 differences between them of over 0.2 eV (0.61 on average) were 25% off, and 100% had the right sign. So rev-vdW-DF2 missed our pass mark (0.2 eV and 25%, with differences under 50% off and 85% right in sign). Trends between faces are barely tested. No measured case had a halogen, a precursor or a large ligand, or was on Mo or a compound. In all 26 whole reactions that were checked against tabulated enthalpies (of metal halides, carbonyls and RuO₄), all four methods put the way from the gaseous precursor to the film too far uphill, by a mean 1.6 to 1.9 eV a molecule (47% to 57% of the mean size). Their spread doesn't show this error, and how it's shared among the steps is unknown."], "members": [{"member": "Co(0001)", "rev-vdW-DF2": 0.79, "r²SCAN+rVV10": 0.95, "optB88-vdW": 0.76, "RPBE": 0.69}, {"member": "CoAl(110)", "note": "Co(acac)* has a moment, but r²SCAN+rVV10 would make the whole slab a magnet. So that method ran without spin, and its energy includes rev-vdW-DF2's change with spin, of -0.55 eV. Co(acac)* had the program's warning on its electronic state: lower energy magnetic state. Co* has a moment, but r²SCAN+rVV10 would make the whole slab a magnet. So that method ran without spin, and its energy includes rev-vdW-DF2's change with spin, of -0.68 eV. Co* has a moment in RPBE that differs from rev-vdW-DF2's by over 2 μB, so that energy may include the slab's own magnetism. Co* had the program's warning on its electronic state: unconfirmed state.", "rev-vdW-DF2": 1.03, "optB88-vdW": 1.07, "RPBE": 1.14}, {"member": "CoSi(100)", "note": "Co(acac)* has a moment, but r²SCAN+rVV10 would make the whole slab a magnet. So that method ran without spin, and its energy includes rev-vdW-DF2's change with spin, of -0.03 eV. Co* has a moment, but r²SCAN+rVV10 would make the whole slab a magnet. So that method ran without spin, and its energy includes rev-vdW-DF2's change with spin, of -0.08 eV.", "rev-vdW-DF2": 0.77, "r²SCAN+rVV10": 0.99, "optB88-vdW": 0.8, "RPBE": 0.65}, {"member": "CoSi₂(110)", "rev-vdW-DF2": -0.31, "r²SCAN+rVV10": -0.23, "optB88-vdW": -0.3, "RPBE": -0.23}, {"member": "CoSi₂(111)", "rev-vdW-DF2": 0.39, "r²SCAN+rVV10": 0.24, "optB88-vdW": 0.41, "RPBE": 0.48}]}, {"quantity": "the barrier, as the rise from the reactants to the highest of them, the top and the products, in eV", "methods_and_checks": ["Plane-wave PAW DFT. rev-vdW-DF2 made the structures and vibrations, from starts that learned potentials proposed, and r²SCAN+rVV10, optB88-vdW and RPBE are single points on those structures. optB88-vdW is close kin to rev-vdW-DF2, so their agreement shows little, and RPBE has no dispersion, so it binds large fragments too weakly. A star marks what is adsorbed. Each fragment is alone in its cell on a clean face, where a film that grows is crowded and rough. Energies are electronic, with no zero-point energy unless they say so. Against 15 barriers of small molecules on Ru, Rh, Ir and NiAl, derived from measurements (three are those of functionals that match molecular beams, one of them RPBE), the mean absolute error was 0.41 eV (46% of the mean size) in rev-vdW-DF2, 0.50 (55%) in r²SCAN+rVV10, 0.35 (39%) in optB88-vdW and 0.16 (18%) in RPBE. On average rev-vdW-DF2 put the 7 from the gas 0.56 eV (77%) too low, the 5 splittings on the surface 0.29 eV (31%) too low and the 3 recombinations 0.28 eV (22%) too high. In rev-vdW-DF2, 29 differences between them of over 0.2 eV (0.87 on average) were 58% off, and 86% had the right sign. So rev-vdW-DF2 missed our pass mark (0.2 eV and 25%, with differences under 50% off and 85% right in sign). RPBE met it. Trends between faces are barely tested. No measured case had a halogen, a precursor or a large ligand, or was on Mo or a silicide. In all 26 whole reactions that were checked against tabulated enthalpies (of metal halides, carbonyls and RuO₄), all four methods put the way from the gaseous precursor to the film too far uphill, by a mean 1.6 to 1.9 eV a molecule (47% to 57% of the mean size). Their spread doesn't show this error, and how it's shared among the steps is unknown."], "members": [{"member": "Co(0001)", "note": "On the lowest proposed path DFT couldn't converge this step's saddle, so the barrier is only an estimate, which may be too high or too low.", "rev-vdW-DF2": 1.34, "r²SCAN+rVV10": 1.4, "optB88-vdW": 1.31, "RPBE": 1.26}, {"member": "CoAl(110)", "note": "On the lowest proposed path DFT couldn't converge this step's saddle, so the barrier is only an estimate, which may be too high or too low. Co(acac)* has a moment, but r²SCAN+rVV10 would make the whole slab a magnet. So that method ran without spin, and its energy includes rev-vdW-DF2's change with spin, of -0.55 eV. Co(acac)* had the program's warning on its electronic state: lower energy magnetic state. Co* has a moment, but r²SCAN+rVV10 would make the whole slab a magnet. So that method ran without spin, and its energy includes rev-vdW-DF2's change with spin, of -0.68 eV. Co* has a moment in RPBE that differs from rev-vdW-DF2's by over 2 μB, so that energy may include the slab's own magnetism. Co* had the program's warning on its electronic state: unconfirmed state. The top has a moment, but r²SCAN+rVV10 would make the whole slab a magnet. So that method ran without spin, and its energy includes rev-vdW-DF2's change with spin, of -0.66 eV. The top has a moment in RPBE that differs from rev-vdW-DF2's by over 2 μB, so that energy may include the slab's own magnetism. ", "r²SCAN+rVV10": 2.71, "optB88-vdW": 2.23, "RPBE": 1.61}, {"member": "CoSi(100)", "note": "Co(acac)* has a moment, but r²SCAN+rVV10 would make the whole slab a magnet. So that method ran without spin, and its energy includes rev-vdW-DF2's change with spin, of -0.03 eV. Co* has a moment, but r²SCAN+rVV10 would make the whole slab a magnet. So that method ran without spin, and its energy includes rev-vdW-DF2's change with spin, of -0.08 eV. The top has a moment, but r²SCAN+rVV10 would make the whole slab a magnet. So that method ran without spin, and its energy includes rev-vdW-DF2's change with spin, of -0.20 eV. ", "rev-vdW-DF2": 1.87, "r²SCAN+rVV10": 1.97, "optB88-vdW": 1.81, "RPBE": 1.79}, {"member": "CoSi₂(110)", "rev-vdW-DF2": 1.38, "r²SCAN+rVV10": 1.58, "optB88-vdW": 1.51, "RPBE": 1.42}, {"member": "CoSi₂(111)", "rev-vdW-DF2": 1.09, "r²SCAN+rVV10": 1.01, "optB88-vdW": 1.05, "RPBE": 0.85}]}]}